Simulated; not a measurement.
{"material": "amorphous SiO₂/largely crystalline HfO₂ with an oxide layer of Gd, at 10.9×10¹⁴ cations/cm²", "family": "thinner and thicker dipole layers between amorphous silica and largely crystalline hafnia", "design": {"dopant": "Gd", "codopant": null, "share": 50, "cations": 12}, "added_cations_1e14_per_cm2": {"Gd": 10.88}, "method": "Learned potentials made this structure. NEP89 quenched the two films, and PET-MAD relaxed them, and then, with every mass set to 25 u, melted the middle of the stack at 5000 K, held it at 3200 K for 4.5 ps, cooled it to 1400 K in 9 ps and then to 100 K, and relaxed it. r²SCAN in VASP at 420 eV (PAW, Γ point, dipole correction) then relaxed it for up to 12 steps, towards 0.12 eV/Å. Atoms tagged 0 stayed where the potentials put them, and those tagged 2 moved as one body. A threshold shift is the vacuum step of a blank, which is the same stack with a layer of HfO₂, less this stack's. The learned potential is poor for open 4f shells, so it melted Y in place of Gd, and only the DFT relaxation tells the two apart. There Gd is trivalent, with its 4f electrons held in the core, so their levels are left out of the gap. Our DFT code has no PAW file of Eu, Gd or Yb with 4f in the core, so VASP calculated these cells. The undoped ones are our DFT code's. The blank's layer has as many cations as this one. What HSE06 adds to the blank is taken from a blank with eight. No cell was tested for whether bonds still join the silica to the hafnia.", "check_against_measurements": "At this dose the method failed its check. With La, Al and Y, mean shifts from the blank were 0.37 V off, where predicting no shift gives 0.29, though the three came out in the measured order. From the stack with no layer, which wasn't the check's zero, they were 0.20 V off. The measured values were interpolated or scaled from other doses, and the other elements and quantities are unchecked at this one. Measured with Gd alone, in other stacks: about −0.35 V from a cap of unknown dose, though +0.11 V without the gate's silicon overlayer (Caraveo-Frescas et al., Applied Physics Letters, 2012).", "limits": "There is no silicon channel, gate metal or fixed charge, and the layer was put at the interface by hand. The potentials have no explicit long-range electrostatics. PET-MAD's energies favour large dipoles more than r²SCAN's do, so it probably exaggerates differences between layers. The slab's free faces can set its gap. The melt's height is fixed by an assumed volume for each oxide, which the added thickness mostly repeats.", "note": "This is one small glass. Its step scatters from glass to glass by 0.6 to 1.2 V, depending on the layer, so only the mean of many is a prediction. A state's shares are of its weight inside VASP's PAW spheres, and another division would give other shares.", "zero_of_the_shifts": "The blank only adds HfO₂ to HfO₂, which should shift nothing, yet its vacuum step lies 0.41 ± 0.05 V from that of the stack with no layer, for an unknown cause. So the zero of these shifts is unsure by about that much, and those from the blank were mostly more negative than the measured ones.", "threshold_shift_of_all_cells_V": {"mean": -0.701, "standard_error": 0.078, "cells": 128, "mean_from_the_stack_with_no_layer": -0.291}, "r2SCAN": {"vacuum_step_hafnia_less_silica_eV": -0.722, "slab_gap_eV": 4.067, "highest_filled_state_shares": {"Si": 0.0, "O": 0.94, "Hf": 0.06, "Gd": 0.0}, "lowest_empty_state_shares": {"Si": 0.18, "O": 0.39, "Hf": 0.15, "Gd": 0.28}, "threshold_shift_V": -0.935, "largest_force_left_eV_per_angstrom": 0.127, "dopants": {"Gd": {"effective_coordination_number": 5.32, "oxygen_bond_angstrom": 2.298, "share_of_its_oxygens_on_Si": 0.53, "share_of_its_oxygens_on_Hf": 0.42}}, "Si_O_Si_bridges": 38, "oxygens_on_one_Si": 20, "O_O_bonds": 0}, "structure_from_the_learned_potentials": {"cell_angstrom": [10.5, 10.5, 30.0], "elements": "Si O Si Si Si O O O O Si O O Si O O O O O Si O O Si O O Si Si O Si O Si O O O O Si O O Si O Si O O O Si Si O Si Si Si O Si O O O Si O O O O O O O O Si O O O O O Si O O Hf O Hf O O O O O O Hf O O O Hf Hf O Hf O O Hf Hf Hf O O Hf O Hf O O Hf Hf Hf O Hf O O O Hf O O Hf Hf Hf O O O O O O Hf O O Hf O O O O O O O O O O Hf O O Hf Hf O O O O O O Gd O Gd Gd O Gd O O O Gd Gd O O Gd Gd O Gd Gd O O O O O O O Gd O Gd", "tags": "000010011100010000011100110110011101101110000110110000111001101111001000221212122212212122222111211121122122221122122121122111222221111112111111111111111111111111111111111111", "positions_angstrom": [[8.664, 9.329, 6.098], [10.185, 8.838, 6.038], [7.684, 6.596, 5.951], [7.259, 2.282, 8.377], [8.403, 1.637, 11.036], [2.057, 10.131, 6.019], [5.978, 1.662, 7.584], [0.926, 6.225, 12.234], [9.061, 5.917, 11.2], [2.738, 2.342, 8.981], [9.453, 3.037, 5.105], [3.985, 9.291, 7.495], [4.941, 5.082, 6.125], [3.616, 9.436, 9.88], [10.035, 4.465, 7.354], [1.264, 8.725, 8.083], [8.048, 9.364, 7.618], [1.68, 3.224, 8.151], [7.469, 8.053, 8.418], [2.623, 7.764, 18.186], [3.401, 7.286, 8.995], [1.183, 7.58, 17.434], [6.226, 5.941, 5.608], [8.746, 0.332, 5.488], [5.218, 4.365, 9.1], [1.81, 7.713, 12.208], [8.416, 2.32, 7.262], [7.802, 8.261, 15.758], [4.083, 3.183, 9.233], [5.539, 1.998, 6.038], [4.389, 0.881, 5.767], [0.499, 3.772, 11.805], [7.986, 8.035, 9.93], [8.079, 9.228, 16.998], [3.386, 0.126, 6.809], [2.055, 2.07, 10.452], [0.621, 5.207, 9.735], [2.026, 5.938, 5.972], [10.046, 1.283, 10.966], [8.336, 7.485, 11.423], [6.722, 3.722, 8.904], [6.88, 1.986, 5.115], [7.811, 8.13, 5.35], [4.512, 8.522, 8.796], [0.859, 4.606, 8.268], [8.292, 3.187, 11.268], [0.822, 2.153, 11.513], [1.22, 8.806, 6.462], [0.044, 5.244, 11.22], [5.181, 5.035, 10.575], [9.922, 4.499, 5.725], [8.8, 5.603, 5.329], [1.813, 5.718, 7.573], [5.887, 7.891, 8.277], [5.186, 3.712, 14.162], [1.411, 8.246, 10.711], [9.348, 8.393, 12.207], [4.932, 5.23, 7.728], [3.539, 5.602, 5.506], [1.353, 8.727, 13.382], [1.122, 1.493, 12.949], [0.9, 5.006, 5.208], [6.982, 7.052, 12.183], [2.281, 8.445, 9.37], [3.208, 1.11, 15.387], [7.688, 1.305, 9.607], [4.967, 3.49, 5.814], [1.839, 7.519, 5.719], [5.293, 5.229, 13.446], [8.409, 1.913, 5.691], [7.998, 6.759, 7.566], [3.024, 1.074, 8.052], [6.294, 5.29, 23.37], [7.406, 3.54, 23.079], [10.476, 7.022, 20.653], [10.127, 0.037, 22.882], [6.107, 3.523, 18.799], [7.736, 1.791, 24.893], [4.423, 5.881, 17.629], [4.927, 1.787, 24.845], [10.126, 3.533, 22.877], [3.63, 0.037, 24.468], [8.256, 2.915, 20.366], [2.158, 0.036, 23.076], [7.407, 0.042, 23.08], [4.828, 7.804, 17.644], [1.042, 1.787, 23.358], [0.714, 10.481, 19.108], [1.044, 8.787, 23.361], [2.485, 8.788, 24.891], [2.485, 1.79, 24.884], [8.882, 3.537, 24.466], [1.044, 5.286, 23.36], [5.332, 3.619, 20.673], [5.628, 0.777, 18.758], [3.146, 0.403, 20.426], [6.295, 8.791, 23.368], [0.851, 5.299, 21.258], [2.644, 9.821, 18.707], [4.042, 9.73, 16.989], [4.878, 0.04, 22.885], [7.238, 7.104, 20.599], [7.44, 1.821, 18.945], [8.881, 0.039, 24.468], [7.738, 5.288, 24.895], [10.031, 10.268, 20.738], [10.179, 1.788, 24.838], [4.928, 5.289, 24.844], [2.156, 7.037, 23.077], [6.291, 1.79, 23.369], [2.746, 1.303, 18.067], [6.196, 5.368, 21.218], [3.63, 7.036, 24.469], [3.628, 3.537, 24.468], [5.11, 10.391, 20.628], [10.125, 7.036, 22.878], [4.928, 8.787, 24.841], [1.035, 9.085, 16.8], [2.485, 5.287, 24.89], [6.28, 8.816, 21.25], [0.504, 3.408, 19.198], [8.884, 7.038, 24.469], [7.738, 8.794, 24.895], [8.61, 2.02, 17.376], [2.059, 2.154, 19.763], [0.593, 1.762, 21.208], [4.877, 7.038, 22.885], [10.18, 5.285, 24.834], [4.877, 3.537, 22.886], [2.157, 3.539, 23.073], [10.18, 8.782, 24.837], [2.252, 3.882, 16.768], [8.876, 5.688, 20.483], [0.921, 8.769, 21.186], [5.978, 1.754, 21.175], [3.206, 5.435, 16.035], [8.588, 0.276, 19.485], [7.406, 7.041, 23.085], [4.547, 1.191, 16.921], [9.876, 3.824, 20.836], [8.918, 8.357, 20.652], [6.168, 1.282, 15.858], [3.447, 3.414, 20.239], [7.234, 9.064, 14.421], [6.558, 2.938, 13.772], [4.419, 8.923, 19.37], [9.665, 0.065, 17.196], [0.201, 6.961, 18.579], [10.22, 5.882, 14.429], [1.984, 2.788, 14.691], [3.952, 3.041, 13.342], [2.892, 9.446, 14.971], [3.33, 7.188, 12.383], [8.579, 4.776, 13.803], [6.451, 7.298, 16.1], [7.198, 4.738, 12.171], [9.919, 10.262, 13.15], [1.228, 6.368, 16.33], [3.838, 7.457, 15.559], [6.562, 5.178, 17.412], [6.279, 0.478, 13.87], [7.94, 0.683, 12.276], [5.492, 7.595, 13.861], [8.53, 2.936, 15.245], [9.553, 0.779, 15.027], [2.46, 4.98, 14.199], [0.068, 3.738, 15.293], [9.122, 7.443, 15.338], [4.637, 9.582, 13.714], [8.524, 4.665, 16.766], [6.502, 7.045, 18.781], [0.159, 4.529, 17.376], [4.95, 4.056, 15.74], [3.468, 5.001, 12.16]]}, "structure_after_r2SCAN": {"cell_angstrom": [10.5, 10.5, 30.0], "elements": "Si O Si Si Si O O O O Si O O Si O O O O O Si O O Si O O Si Si O Si O Si O O O O Si O O Si O Si O O O Si Si O Si Si Si O Si O O O Si O O O O O O O O Si O O O O O Si O O Hf O Hf O O O O O O Hf O O O Hf Hf O Hf O O Hf Hf Hf O O Hf O Hf O O Hf Hf Hf O Hf O O O Hf O O Hf Hf Hf O O O O O O Hf O O Hf O O O O O O O O O O Hf O O Hf Hf O O O O O O Gd O Gd Gd O Gd O O O Gd Gd O O Gd Gd O Gd Gd O O O O O O O Gd O Gd", "tags": "000010011100010000011100110110011101101110000110110000111001101111001000221212122212212122222111211121122122221122122121122111222221111112111111111111111111111111111111111111", "positions_angstrom": [[8.664, 9.329, 6.098], [10.185, 8.838, 6.038], [7.684, 6.596, 5.951], [7.259, 2.282, 8.377], [8.482, 1.692, 11.0], [2.057, 10.131, 6.019], [5.978, 1.662, 7.584], [0.894, 6.216, 12.181], [9.05, 5.92, 11.074], [2.74, 2.339, 8.982], [9.453, 3.037, 5.105], [3.985, 9.291, 7.495], [4.941, 5.082, 6.125], [3.631, 9.44, 9.888], [10.035, 4.465, 7.354], [1.264, 8.725, 8.083], [8.048, 9.364, 7.618], [1.68, 3.224, 8.151], [7.469, 8.053, 8.418], [2.618, 7.949, 18.111], [3.387, 7.293, 9.002], [1.179, 7.765, 17.36], [6.226, 5.941, 5.608], [8.746, 0.332, 5.488], [5.211, 4.364, 9.082], [1.726, 7.731, 12.186], [8.416, 2.32, 7.262], [7.709, 8.587, 15.678], [4.087, 3.18, 9.219], [5.539, 1.998, 6.038], [4.389, 0.881, 5.767], [0.58, 3.732, 11.822], [8.039, 8.091, 9.901], [7.904, 9.544, 16.942], [3.386, 0.126, 6.809], [2.105, 2.041, 10.458], [0.63, 5.148, 9.748], [2.026, 5.938, 5.972], [10.09, 1.294, 10.843], [8.352, 7.469, 11.371], [6.72, 3.725, 8.9], [6.88, 1.986, 5.115], [7.811, 8.13, 5.35], [4.512, 8.522, 8.796], [0.859, 4.606, 8.268], [8.44, 3.26, 11.192], [0.854, 2.088, 11.506], [1.22, 8.806, 6.462], [0.003, 5.176, 11.225], [5.166, 5.074, 10.522], [9.922, 4.499, 5.725], [8.8, 5.603, 5.329], [1.813, 5.718, 7.573], [5.887, 7.891, 8.277], [5.145, 3.884, 14.075], [1.361, 8.299, 10.693], [9.371, 8.283, 12.243], [4.932, 5.23, 7.728], [3.539, 5.602, 5.506], [1.246, 8.678, 13.402], [1.1, 1.4, 12.934], [0.9, 5.006, 5.208], [6.95, 7.11, 12.069], [2.273, 8.463, 9.382], [3.263, 1.268, 15.312], [7.678, 1.33, 9.618], [4.967, 3.49, 5.814], [1.839, 7.519, 5.719], [5.229, 5.365, 13.321], [8.409, 1.913, 5.691], [7.998, 6.759, 7.566], [3.024, 1.074, 8.052], [6.308, 5.478, 23.248], [7.42, 3.728, 22.958], [10.47, 7.213, 20.56], [10.141, 0.226, 22.76], [6.08, 3.68, 18.728], [7.751, 1.979, 24.772], [4.405, 6.063, 17.542], [4.942, 1.976, 24.724], [10.14, 3.721, 22.756], [3.644, 0.225, 24.347], [8.26, 3.162, 20.272], [2.172, 0.225, 22.955], [7.422, 0.23, 22.958], [4.812, 7.977, 17.573], [1.057, 1.975, 23.237], [0.751, 10.714, 19.049], [1.058, 8.976, 23.239], [2.5, 8.976, 24.769], [2.499, 1.978, 24.763], [8.896, 3.726, 24.345], [1.058, 5.474, 23.238], [5.312, 3.808, 20.597], [5.64, 0.934, 18.673], [3.167, 0.59, 20.316], [6.309, 8.98, 23.246], [0.852, 5.493, 21.147], [2.66, 10.0, 18.628], [4.054, 9.88, 16.91], [4.892, 0.228, 22.764], [7.247, 7.293, 20.504], [7.422, 2.028, 18.918], [8.896, 0.228, 24.346], [7.753, 5.477, 24.774], [10.056, 10.455, 20.655], [10.194, 1.976, 24.716], [4.943, 5.477, 24.722], [2.17, 7.226, 22.956], [6.306, 1.979, 23.247], [2.788, 1.473, 17.968], [6.207, 5.554, 21.104], [3.645, 7.225, 24.348], [3.642, 3.726, 24.347], [5.109, 10.569, 20.526], [10.139, 7.224, 22.756], [4.942, 8.975, 24.719], [1.018, 9.268, 16.733], [2.499, 5.475, 24.768], [6.291, 8.998, 21.139], [0.507, 3.556, 19.109], [8.898, 7.226, 24.347], [7.752, 8.982, 24.773], [8.552, 2.3, 17.336], [2.055, 2.315, 19.646], [0.619, 1.949, 21.117], [4.891, 7.226, 22.763], [10.194, 5.474, 24.713], [4.891, 3.726, 22.764], [2.171, 3.727, 22.951], [10.194, 8.971, 24.715], [2.229, 4.045, 16.692], [8.887, 5.883, 20.374], [0.928, 8.952, 21.077], [6.002, 1.943, 21.05], [3.186, 5.597, 15.961], [8.612, 0.505, 19.428], [7.42, 7.229, 22.963], [4.573, 1.321, 16.848], [9.903, 4.016, 20.735], [8.928, 8.556, 20.553], [6.151, 1.477, 15.729], [3.446, 3.553, 20.149], [7.194, 9.355, 14.293], [6.525, 3.124, 13.649], [4.415, 9.101, 19.288], [9.627, 0.274, 17.196], [0.184, 7.157, 18.498], [10.093, 6.166, 14.393], [1.928, 2.914, 14.618], [3.947, 3.127, 13.263], [2.808, 9.602, 14.896], [3.266, 7.26, 12.314], [8.548, 4.98, 13.653], [6.418, 7.55, 15.987], [7.135, 4.781, 12.017], [9.754, 10.188, 13.315], [1.229, 6.552, 16.255], [3.799, 7.602, 15.478], [6.556, 5.348, 17.346], [6.09, 0.718, 13.7], [7.976, 0.8, 12.267], [5.433, 7.727, 13.741], [8.496, 3.094, 15.146], [9.597, 0.978, 15.069], [2.506, 5.086, 14.142], [0.032, 3.929, 15.193], [9.107, 7.898, 15.235], [4.534, 9.699, 13.587], [8.532, 4.978, 16.539], [6.493, 7.225, 18.696], [0.124, 4.712, 17.291], [4.954, 4.258, 15.65], [3.368, 5.063, 12.047]]}, "run_times": ["melt and quench of 2 cells with the learned potential PET-MAD, 64 runs (174 atoms): 2,160 to 6,438 s each on 4 vCPUs (AMD EPYC, Intel Xeon).", "r²SCAN relaxation in VASP, 128 runs (174 atoms): 1,332 to 7,507 s each on 16 vCPUs (AMD EPYC, Intel Xeon).", "HSE06 single point in VASP, 4 runs (174 atoms): 1,498 to 1,744 s each on 16 vCPUs (AMD EPYC)."]}